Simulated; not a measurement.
{"formula": "InAs", "space_group": "F-43m", "property": "an insulator's optical gap, which is its quasiparticle gap less the exciton's binding", "method": {"name": "G₀W₀ with the Wannier–Mott model, starting from the crystal as relaxed in r²SCAN+rVV10", "program": "dft", "as_run": ["Optical gap by G₀W₀, with the Wannier–Mott model in place of the Bethe–Salpeter equation, in the DFT code, from r²SCAN's states on its structure from r²SCAN+rVV10. Spin–orbit coupling, phonons and the ions' screening are left out."], "by_quantity": ["optical gap: G₀W₀ and the Wannier–Mott model, for the lowest exciton, which may be dark or indirect; with the binding by the Wannier–Mott model"], "in_general": "The lowest singlet exciton's binding energy is taken off G₀W₀'s gap from r²SCAN, which copper can make 1 eV too low. Spin–orbit coupling, phonons and the ions' screening are left out. The result missed 45 measured optical gaps above 3 eV by 0.4 eV on average, against HSE06's 0.8. It was 0.3 eV too high in d⁰ and f⁰ oxides under 5 eV, probably partly because our basis is incomplete, and averaged 0.3 too low above 5 eV. The DFT code calculates the quasiparticle levels and solves the equation. Our own scripts extrapolate both in k-points and basis, subtract the binding from the gap, and use the Wannier–Mott formula for an exciton that is too wide.", "caveats": ["No parameter was fitted to measurement, but r²SCAN is G₀W₀'s usual start here because it came nearest to measured gaps in tests, which may have included this crystal."]}, "notes": ["Optical gap by G₀W₀, with the Wannier–Mott model in place of the Bethe–Salpeter equation, in the DFT code, from r²SCAN's states on its structure from r²SCAN+rVV10. Spin–orbit coupling, phonons and the ions' screening are left out."], "caution": "Some of these results are doubtful; see the notes after them.", "structure": {"cell": {"a": 6.083}, "sites": [["In", "4a", 0, 0, 0], ["As", "4c", 0.25, 0.25, 0.25]], "relaxed_in": "r²SCAN+rVV10", "starting_structure": "a measured one from the Crystallography Open Database"}, "values": {"optical_gap_by_G₀W₀_and_the_Wannier–Mott_model_in_eV": "0.34 (with the binding by the Wannier–Mott model)", "energy_of_the_lowest_direct_exciton_by_G₀W₀_and_the_Wannier–Mott_model_in_eV": 0.34, "excess_of_the_least_direct_gap_over_the_band_gap_by_G₀W₀_before_the_exciton_in_eV": 0, "binding_energy_of_the_exciton_that_the_optical_gap_counts_in_eV": "0.0 (by the Wannier–Mott model)", "band_gap_by_G₀W₀_before_the_exciton_in_eV": 0.34, "is_found_to_have_a_dark_or_weak_lowest_exciton_with_no_bright_line_within_0.4_eV_(counted_as_no_if_its_brightness_isn't_calculated)": false}, "notes_on_the_results": {"notes": ["Band gap by G₀W₀: 0.34 eV, direct, at Γ.", "The bands' curvature at r²SCAN's least direct gap suggests an exciton with a radius of 698 Å, too wide for the equation's k-meshes, so the equation wasn't tried. The Wannier–Mott model stands in, with r²SCAN's masses and an electronic permittivity of 13.80 by perturbation theory. It gives a binding energy of 0.00 eV. The exciton's brightness isn't calculated.", "Optical gap: 0.34 eV, with a numerical error of about 0.05 eV.", "In r²SCAN the edge states lie only 0.15 eV apart, which screens too strongly, so one step of GW from it is unreliable.", "Spin–orbit coupling on In can narrow the gap by tenths of an eV or more where its p or d states form a band edge, above all a degenerate one. It leaves r²SCAN with little or no gap, so its effect isn't estimated."], "on_the_method": {"caveats": ["The bands' curvature at r²SCAN's least direct gap suggests an exciton with a radius of 698 Å, too wide for the equation's k-meshes, so the equation wasn't tried. The Wannier–Mott model stands in, with r²SCAN's masses and an electronic permittivity of 13.80 by perturbation theory. It gives a binding energy of 0.00 eV."], "uncertainty_of_the_calculation": {"optical gap": "0.05 eV"}}}, "run_times": {"this_calculation": ["G₀W₀@r²SCAN quasiparticle energies with their ground state, 5 runs (2 atoms): from 5 s (2×2×2 k-mesh, 142 bands, 100 eV screening cutoff) to 4.6 min (4×4×4 k-mesh, 554 bands, 260 eV screening cutoff) on 4 vCPUs (Intel Xeon), summing to 8.6 min.", "G₀W₀@r²SCAN quasiparticle energies with their ground state (2 atoms, 4×4×4 k-mesh, 1,040 bands, 400 eV screening cutoff): 17 min on 16 vCPUs (Intel Xeon).", "G₀W₀@r²SCAN quasiparticle energies with their ground state (2 atoms, 4×4×4 k-mesh, 1,896 bands, 600 eV screening cutoff): 31 min on 60 vCPUs (Intel Xeon).", "r²SCAN+rVV10 single point with band energies (2 atoms, 7×7×7 k-mesh, bands at 22 k-points): 3 s on 4 vCPUs (AMD EPYC).", "r²SCAN single point, 2 runs (2 atoms): 3 s (6×6×6 k-mesh) and 4 s (9×9×9 k-mesh) on 4 vCPUs (Intel Xeon).", "r²SCAN single point with band energies, 5 runs (2 atoms): from 2 s (7×7×7 k-mesh, bands at 1 k-point) to 9 s (9×9×9 k-mesh, bands at 53 k-points) on 4 vCPUs (Intel Xeon), summing to 25 s.", "r²SCAN DFPT permittivity and Born charges with their ground state (2 atoms, 11×11×11 k-mesh, 14×14×14 non-uniform k-mesh for the field's response in a reduced basis): 1.8 min on 4 vCPUs (Intel Xeon).", "r²SCAN+SOC single point with band energies (2 atoms, 7×7×7 k-mesh, with a search for the band edges over many further k-points): 33 s on 4 vCPUs (Intel Xeon).", "Together these used 36 vCPU-hours."]}}